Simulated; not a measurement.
{"formula": "Ba3Sn2P4", "space_group": "P2_1/c", "property": "point defect", "of": {"defect": "Se on P's site", "site": ["P", "4e", 0.0694, 0.6793, 0.1989]}, "method": {"name": "r²SCAN+rVV10 supercell at one k-point, searched from several starting structures in PBEsol, corrected for its size, and set against HSE06's band edges", "program": "VASP 6.6.1, with our DFT code for the band edges and the permittivity, and pydefect 0.10.1 for the correction"}, "notes": ["Charges from +1 to −1 were calculated, in a supercell of 108 atoms whose images lie 13.1 Å apart. There, at one mean-value k-point, away from Γ, VASP relaxed twelve defect structures with PBEsol, and then, with r²SCAN+rVV10, the best at each charge that the defect held. A relaxation stops, often at its first step in the second functional, once it is predicted to gain under 4 meV more in the first or 8 meV in the second, and that gain is counted. One that runs out of steps may have up to 50 meV left. The size correction (after Kumagai and Oba) uses a static permittivity of 16.8 to 18.2 by axis. Of three sites it is on the one that is lowest at a charge of +1, by 0.61 and 0.65 eV in PBEsol. Its other charges were started only there, and on another site its levels may differ. Of the four sites that P has, only three were calculated."], "caution": "Some of these results are doubtful; see the notes after them.", "values": {"host_band_gap_eV": 1.34, "stable_charges": [1, -1], "further_charges_may_be_stable": true, "transition_levels": [{"charges": "+1/-1", "above_valence_band_eV": 1.28, "below_conduction_band_eV": 0.07}], "formation_energy_with_fermi_level_at_valence_band_top_eV": {"+1": -0.21, "-1": 2.35}, "formation_energy_with_fermi_level_in_mid_gap_eV": 0.46, "growth_for_these_energies": {"favours_the_defect": "most", "chemical_potentials_from_elements_at_0_K_eV": {"Se": -2.3, "P": -0.3}, "in_equilibrium_with": ["elemental Sn", "solid BaP₃ from the Materials Project", "solid BaSe from the Materials Project"]}}, "structure": {"cell": {"a": 7.906, "b": 19.331, "c": 7.878, "beta": 112.82}, "sites": [["Ba", "4e", 0.1813, 0.1955, 0.0515], ["Ba", "4e", 0.233, 0.0614, 0.5481], ["Ba", "4e", 0.2968, 0.688, 0.9302], ["Sn", "4e", 0.2276, 0.5055, 0.5542], ["Sn", "4e", 0.3542, 0.6203, 0.413], ["P", "4e", 0.0268, 0.5571, 0.7099], ["P", "4e", 0.0694, 0.6793, 0.1989], ["P", "4e", 0.4421, 0.1897, 0.8166], ["P", "4e", 0.4688, 0.072, 0.2811]], "relaxed_in": "r²SCAN+rVV10", "starting_structure": "a measured one from the Crystallography Open Database"}, "ground_state": {"method": "r²SCAN+rVV10", "program": "our DFT code", "energy_above_hull_meV_per_atom": 0, "magnetic_order": "none"}, "notes_on_the_results": {"notes": ["Aligned by the mean electrostatic potential, HSE06's valence-band top lies 0.23 eV below r²SCAN+rVV10's, and its conduction-band bottom 0.18 eV above r²SCAN+rVV10's, whose gap is 0.94 eV with the supercell's settings. These values leave out spin–orbit coupling, which hardly changes the ground state's gap. Unless it is said below, a deep level stays put while those edges move, so its depth changes by that edge's shift.", "The level (+1/−1) takes more than one electron at once, but there the charge 0 lies 0.04 eV higher with its electron self-trapped (and its self-interaction taken out), so near that a negative U isn't shown.", "At a charge of +1, it has 1 Sn at 2.68 Å, where P had 1 Sn at 2.50 Å. At a charge of −1, it has 5 Ba at 3.10 to 3.40 Å and 1 Sn at 3.10 Å, where P had 1 Sn at 2.50 Å and 5 Ba at 3.25 to 3.33 Å, and lies 0.5 Å off the site.", "These further numbers aren't settled. The distortion that traps the electron costs 0.47 eV, so that its light would peak at 0.86 eV.", "With the Fermi level at the valence-band top, the formation energy is 1.11 eV at a charge of 0. By these runs that charge is never stable.", "With the Fermi level less than 0.21 eV above the valence-band top its energy is below zero, so it would form until it had pushed the Fermi level back.", "The level (+1/−1) lies so near the conduction-band bottom that the charge −1 may not be stable. Only the nearest neighbours are listed, so longer bonds may be left out.", "The remaining notes are on the crystal's structure and ground state.", "At its size, the gap in r²SCAN+rVV10 is typically 20 to 40% too narrow, by our tests, and can be under half the real one."], "on_the_method": {"known_error": "Twenty donors' levels were 0.15 eV from measured ones on average, but the seven deeper than 0.1 eV were 0.4 off and the worst 1.4; formation energies were 0.5 eV off for Schottky and Frenkel pairs, nearly all in halides, and a like calculation of neutral oxygen vacancies was 0.8 eV off."}}, "run_times": {"this_property": ["Our DFT code, r²SCAN single point (36 atoms, 10 k-points): 37 s on 4 vCPUs (AMD EPYC).", "Our DFT code, r²SCAN single point (36 atoms, 48 k-points): 29 s on 16 vCPUs (AMD EPYC).", "Our DFT code, r²SCAN single point with band energies, 3 runs (36 atoms, 10 k-points): from 17 s (bands at 10 k-points) to 42 s (bands at 43 k-points) on 16 vCPUs (AMD EPYC), summing to 78 s.", "Our DFT code, HSE06 single point with band energies (36 atoms, 6 k-points, bands at 3 k-points): 5.1 min on 32 vCPUs (AMD EPYC).", "Our DFT code, r²SCAN single point with band energies (36 atoms, 20 k-points, bands at 4 k-points): 21 s on 16 vCPUs (AMD EPYC).", "Our DFT code, r²SCAN DFPT Γ-point phonons, permittivity and Born charges with their ground state (36 atoms, 24 k-points, further k-points of its own for the field's response): 8.5 min on 16 vCPUs (AMD EPYC).", "pydefect, finite-size charge corrections, 26 runs: 2 to 11 s each on 4 vCPUs (AMD EPYC), summing to 2.1 min.", "Its runs, timed or not, include those on the perfect crystal, and any on an element, but not those behind its hull of competing phases."]}}